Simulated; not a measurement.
{"formula": "AlP", "space_group": "P6_3mc", "property": "lattice thermal conductivity", "of": {"temperature_K": 600}, "method": {"name": "the phonons' Boltzmann equation with three-phonon, four-phonon and isotope scattering, and wave-like tunnelling between branches, on forces from r²SCAN", "program": "The DFT code, phono3py 4.13 and FourPhonon 1.3, with our own scripts for the force constants", "known_error": "In our test of r²SCAN near 300 K on 44 crystals that are bonded in three dimensions, it lay typically 13% above single crystals' measured values and 50% above polycrystals', and one in ten was off by a factor of 2."}, "notes": ["The conductivity is a mean over directions, for the perfect lattice as it is at 0 K, whether or not that survives to this temperature.", "The force constants were fitted to the forces in 108 randomly displaced supercells, with Born charges found by perturbation theory with r²SCAN.", "The strongest bonds set the cubic forces' share, which says little of a loosely held atom.", "The carriers' medians are weighted by the heat that each mode carries, and that of the free path needn't be the product of the other two. These medians follow whichever modes still carry the heat, so more scattering can raise them.", "Branches are counted from the lowest at each wavevector.", "The phonons' mesh has 3,971 wavevectors, and a listed mode's share of the heat is that of all its equivalent wavevectors together. The modes nearest Γ also stand for the longer waves that the mesh misses, so their shares, and those of the lowest frequencies, depend on the mesh. The four-phonon rates are sampled at random, so the lifetime and share of a mode that is scattered mostly that way can be far off.", "The grains' walls are taken to scatter every phonon. The values by axis within one grain include tunnelling.", "Wavevectors q are in the reciprocal axes of the conventional cell.", "The remaining notes are on the crystal's structure and ground state.", "The gap in r²SCAN is typically 20 to 30% too narrow, by our tests."], "values": {"conductivity_W_per_m_K": 39, "conductivity_by_axis_W_per_m_K": {"a": 40, "b": 40, "c": 38}, "isotopically_pure_conductivity_W_per_m_K": 39, "conductivity_in_100_nm_grains_W_per_m_K": 20, "conductivity_by_axis_within_one_100_nm_grain_W_per_m_K": {"a": 20, "b": 20, "c": 19}, "frequency_below_which_heat_is_carried_in_100_nm_grains_cm-1": {"50%": 147, "90%": 265}, "percent_of_heat_by_the_lowest_three_branches_in_100_nm_grains": 58, "lattice_thermal_diffusivity_mm2_per_s": 20, "isochoric_heat_capacity_MJ_per_m3_K": 1.91, "heat_carriers": {"median_free_path_nm": 76, "median_speed_km_per_s": 4.2, "median_lifetime_ps": 15, "percent_of_heat_capacity_that_carries_half_the_heat": 2.3}, "frequency_below_which_heat_is_carried_cm-1": {"50%": 108, "90%": 207}, "percent_of_heat_by_frequency_cm-1": {"0 to 50": 18, "50 to 100": 29, "100 to 150": 23, "150 to 200": 19, "200 to 250": 5, "250 to 300": 2, "over 300": 4}, "percent_of_heat_by_branch": {"1": 24, "2": 26, "3": 22, "4": 10, "5": 13, "6": 2, "7 to 12": 3}, "modes_that_carry_the_most_heat": [{"branch": 3, "at": "q = (1/19, 0, 1/11)", "equivalent_wavevectors": 12, "frequency_cm-1": 57, "speed_km_per_s": 7.9, "lifetime_ps": 92, "percent_of_heat": 3.5}, {"branch": 3, "at": "q = (1/19, 0, 0)", "equivalent_wavevectors": 6, "frequency_cm-1": 44, "speed_km_per_s": 8.2, "lifetime_ps": 140, "percent_of_heat": 3.4}, {"branch": 1, "at": "q = (1/19, 0, 1/11)", "equivalent_wavevectors": 12, "frequency_cm-1": 31, "speed_km_per_s": 4.3, "lifetime_ps": 180, "percent_of_heat": 2.1}, {"branch": 2, "at": "q = (1/19, 0, 0)", "equivalent_wavevectors": 6, "frequency_cm-1": 24, "speed_km_per_s": 4.5, "lifetime_ps": 280, "percent_of_heat": 2.0}, {"branch": 2, "at": "q = (1/19, 0, 1/11)", "equivalent_wavevectors": 12, "frequency_cm-1": 36, "speed_km_per_s": 5.1, "lifetime_ps": 120, "percent_of_heat": 1.8}, {"branch": 1, "at": "q = (1/19, 0, 0)", "equivalent_wavevectors": 6, "frequency_cm-1": 22, "speed_km_per_s": 4.2, "lifetime_ps": 260, "percent_of_heat": 1.6}, {"branch": 3, "at": "q = (1/19, 1/19, 1/11)", "equivalent_wavevectors": 12, "frequency_cm-1": 82, "speed_km_per_s": 7.7, "lifetime_ps": 52, "percent_of_heat": 1.5}, {"branch": 3, "at": "q = (1/19, 1/19, 0)", "equivalent_wavevectors": 6, "frequency_cm-1": 74, "speed_km_per_s": 7.7, "lifetime_ps": 74, "percent_of_heat": 1.2}], "heat_capacity_weighted_anharmonic_linewidth_percent_of_frequency": 0.78, "cubic_forces_at_classical_thermal_displacements_percent_of_harmonic": 22, "four_phonon_percent_of_heat_carrying_phonons_scattering": 17, "tunnelling_percent_of_conductivity": 0}, "structure": {"cell": {"a": 3.868, "c": 6.35}, "sites": [["Al", "2b", "1/3", "2/3", 0], ["P", "2b", "1/3", "2/3", 0.3748]], "relaxed_in": "r²SCAN", "starting_structure": "a calculated one from the Alexandria database"}, "ground_state": {"method": "r²SCAN", "program": "dft", "energy_above_hull_meV_per_atom": 5, "magnetic_order": "none"}, "notes_on_the_results": {"notes": ["The conductivity would be 24% higher without four-phonon scattering, and 3% lower in the relaxation-time approximation.", "Our own correction for the longest sound waves, which phono3py's mesh samples poorly, gives 8% of the conductivity.", "By the fitted force constants, the lowest optical mode at Γ is 111 cm⁻¹, moving the atoms mostly perpendicular to c, with 53% of its kinetic energy on P and 47% on Al; and the lowest mode of the waves that double the cell, at A, is 89 cm⁻¹, moving the atoms mostly perpendicular to c, with 53% of its kinetic energy on P and 47% on Al. A mode can be low because its atoms are heavy, so these shares needn't show which atom is held most loosely.", "A separate calculation of its harmonic spectrum, by frozen waves, found no imaginary mode at its own wavevectors.", "The remaining notes are on the crystal's structure and ground state.", "The crystal lies 5 meV per atom above another structure of this formula, a measured one (COD 9008831) in space group F-43m."]}, "run_times": {"this_property": ["Drawing of randomly displaced supercells: 1 s on 4 vCPUs (AMD EPYC).", "r²SCAN single point, 96 runs: from 8 s (20 atoms, 15 k-points) to 22 s (24 atoms, 20 k-points) on 4 vCPUs (AMD EPYC), summing to 22 min.", "r²SCAN single point, 16 runs: from 6 s (28 atoms, 18 k-points) to 14 s (32 atoms, 36 k-points) on 16 vCPUs (AMD EPYC), summing to 2.1 min.", "r²SCAN DFPT permittivity and Born charges with their ground state (4 atoms, 245 k-points, 847-point k-mesh for the density and further k-points of its own for the field's response): 31 s on 4 vCPUs (AMD EPYC).", "phono3py and FourPhonon, phonon Boltzmann transport with three-phonon scattering and randomly sampled four-phonon processes, after a fit of force constants to given forces (4 atoms, 3,971 three-phonon q-points): 4.5 min on 16 vCPUs (AMD EPYC).", "Together these used 3.2 vCPU-hours."]}}